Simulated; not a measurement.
{"formula": "CdGeP2", "space_group": "I-42d", "property": "point defect", "of": {"defect": "In on Cd's site"}, "method": {"name": "r²SCAN supercell at one k-point, searched from several starting structures in PBEsol, corrected for its size, and set against HSE06's band edges", "program": "VASP 6.6.1, with our DFT code for the band edges and the permittivity, and pydefect 0.10.1 for the correction", "known_error": "Twenty donors' levels were 0.15 eV from measured ones on average, but the seven deeper than 0.1 eV were 0.4 off and the worst 1.4; formation energies were 0.5 eV off for Schottky and Frenkel pairs, nearly all in halides, and a like calculation of neutral oxygen vacancies was 0.8 eV off."}, "notes": ["Charges from +1 to −3 were calculated, in a supercell of 48 atoms whose images lie 10.6 Å apart. There, at one mean-value k-point, away from Γ, VASP relaxed 21 defect structures with PBEsol, and then, with r²SCAN, the best at each charge that the defect held. A relaxation stops, often at its first step in the second functional, once it is predicted to gain under 4 meV more in the first or 8 meV in the second, and that gain is counted. One that runs out of steps may have up to 50 meV left. The size correction (after Kumagai and Oba) uses a static permittivity of 13.2 to 13.3 by axis.", "A DX centre isn't ruled out, since the search has missed that deep state of charge −1 in other such donors. Only the nearest neighbours are listed, so longer bonds may be left out.", "The remaining notes are on the crystal's structure and ground state.", "The gap in r²SCAN is typically 20 to 30% too narrow, by our tests."], "caution": "Some of these results are doubtful; see the notes after them.", "values": {"host_band_gap_eV": 1.67, "stable_charges": [1, 0], "transition_levels": [{"charges": "+1/0", "above_valence_band_eV": 1.66, "below_conduction_band_eV": 0.01, "kind": "shallow donor"}], "formation_energy_with_fermi_level_at_valence_band_top_eV": {"+1": -0.64, "0": 1.02}, "formation_energy_with_fermi_level_in_mid_gap_eV": 0.19, "growth_for_these_energies": {"favours_the_defect": "most", "chemical_potentials_from_elements_at_0_K_eV": {"In": -0.71, "Cd": -0.59}, "in_equilibrium_with": ["solid GeP from the Materials Project", "solid InP from the Materials Project"]}}, "measured": ["Measured on CdGeP2 (I-42d): defect level below the conduction band 0.25 eV (for In, 2.4 to 300 K, donor, transport)."], "structure": {"cell": {"a": 5.76, "c": 10.828}, "sites": [["Cd", "4a", 0, 0, 0], ["Ge", "4b", 0, 0, 0.5], ["P", "8d", 0.2834, 0.25, 0.125]], "relaxed_in": "r²SCAN", "starting_structure": "a measured one from the Crystallography Open Database"}, "ground_state": {"method": "r²SCAN", "program": "our DFT code", "energy_above_hull_meV_per_atom": 0, "magnetic_order": "none"}, "notes_on_the_results": {"notes": ["Aligned by the mean electrostatic potential, HSE06's valence-band top lies 0.26 eV below r²SCAN's, and its conduction-band bottom 0.15 eV above r²SCAN's, whose gap is 1.26 eV with the supercell's settings. Unless it is said below, a deep level stays put while those edges move, so its depth changes by that edge's shift.", "The level (+1/0) is shallow: no deeper state of its electron was found by a search that began in PBEsol, and a hydrogen-like model with a calculated band mass of 0.12 free-electron masses binds it by under 0.01 eV.", "At a charge of +1, it has 4 P at 2.55 Å, where Cd had 4 P at 2.56 Å.", "With the Fermi level at the valence-band top, the formation energy is 3.58 eV at a charge of −1, 5.58 eV at −2 and 7.34 eV at −3. By these runs those charges are never stable, and in a larger cell the defect may not keep them.", "With the Fermi level less than 0.64 eV above the valence-band top its energy is below zero, so it would form until it had pushed the Fermi level back."]}, "run_times": {"this_property": ["Our DFT code, r²SCAN single point (8 atoms, 75 k-points): 7 s on 4 vCPUs (Intel Xeon).", "Our DFT code, HSE06 single point with band energies (8 atoms, 75 k-points, bands at 3 k-points): 31 s on 16 vCPUs (AMD EPYC).", "Our DFT code, r²SCAN single point with band energies (8 atoms, 5×5×5 k-mesh, bands at 4 k-points): 11 s on 4 vCPUs (Intel Xeon).", "Our DFT code, r²SCAN DFPT Γ-point phonons, permittivity and Born charges with their ground state (8 atoms, 147 k-points, 256-point k-mesh for the field's response in a reduced basis): 2.2 min on 16 vCPUs (AMD EPYC).", "Our DFT code, r²SCAN DFPT permittivity and Born charges with their ground state (8 atoms, 600 k-points, 1,152-point non-uniform k-mesh for the field's response in a reduced basis): 15 min on 16 vCPUs (Intel Xeon).", "pydefect, finite-size charge corrections, 26 runs: 1 to 4 s each on 4 vCPUs, summing to 58 s.", "Its runs, timed or not, include those on the perfect crystal, and any on an element, but not those behind its hull of competing phases."]}}